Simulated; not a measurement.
{"material": "amorphous Al₀.₉Hf₀.₁O₁.₅₅ on GaAs", "family": "amorphous insulators on silicon, germanium and other cubic channels", "design": {"channel": "GaAs", "host": "Al", "guest": "Hf", "share": 0.1, "nitrogen": 0}, "what": "one cell of amorphous Al₀.₉Hf₀.₁O₁.₅₅", "formula": "Al42Hf5O73", "method": "Quenched from the melt with the learned potential PET-MAD, which also gave the vibrations, and relaxed with its cell in r²SCAN (our DFT code). The gap with vibrations is from one snapshot, so its difference from the gap at rest is noisy. A gap is at Γ. It passes over one filled level for every 20 anions, and up to as many empty ones that are spread over fewer than ten atoms. Our DFT code is version 0.2.0, and VASP is version 6.6.1, in our patched build r10. PET-MAD gives forces in two ways, as the gradient of its energy and by a quicker direct prediction, which needn't agree with it. This cell was quenched with the gradient, and the glasses in the method's own check against measurements with the direct forces. The optical permittivity is from r²SCAN in VASP.", "check_against_measurements": {"summary": "This method failed its check, against internal photoemission from one group on 12 channels and photoemission from seven groups on silicon. Between channels, a change in the insulator's conduction edge over the channel's valence edge was 0.68 eV off (root mean square), where 0.5 was allowed and predicting no change gives 0.70. A change of insulator was 0.69 eV off for electrons, against 0.64, and 0.87 for holes, against 0.92. Without silica, both were about twice as far off as predicting no change. Against internal photoemission, the conduction edges of insulators other than silica lay 0.5 eV too low on silicon, on average, and 0.5 eV too high on germanium. Barriers for holes were 0.7 eV too high on average, and Al₂O₃'s and HfO₂'s on silicon 0.9 to 2.3 eV too high. Nine of the alloy channels weren't compared, SiGe among them. The channel's gap, which the barrier for electrons subtracts, is unchecked, as are the density, the permittivity and the bonds.", "properties": {}}, "caveats": ["By our own rule, a cell is partly crystallised if its cations' strongest Bragg peak is over half a perfect crystal's. Glassy ones have 0.15 to 0.4 of it, and some lie between.", "The hybrid's gaps of these glasses can miss those of real films by about 2 eV either way. Silica's is 9.9 eV against a measured 8.9 (Afanas'ev and Stesmans, 2000)."], "quench_ps": 14.1, "partly_crystallised": false, "density_g_cm3": 3.953, "optical_permittivity_zz": 2.939, "gap_ev": {"r2scan": 4.507, "hse06": 5.562, "dielectric_dependent_pbe0": 7.213, "dielectric_dependent_pbe0_with_vibrations": 6.941}, "cations": {"Al": {"anions_around": 4.667, "median_bond_angstrom": 1.816}, "Hf": {"anions_around": 6.8, "median_bond_angstrom": 2.123}}, "largest_force_left_ev_angstrom": 0.024, "structure_from_learned_potential": {"lattice_angstrom": [[11.023, 0.0, 0.0], [0.0, 11.023, 0.0], [0.0, 0.0, 11.023]], "sites_fractional": [["Al", 0.1791, 0.1854, 0.4371], ["O", 0.1151, 0.1268, 0.7983], ["Al", 0.6306, 0.4729, 0.7139], ["O", 0.6713, 0.2601, 0.3055], ["O", 0.3966, 0.7219, 0.5684], ["O", 0.0479, 0.0245, 0.0161], ["O", 0.0446, 0.3262, 0.0748], ["Al", 0.6836, 0.7106, 0.292], ["O", 0.5464, 0.7029, 0.3767], ["Al", 0.7987, 0.9013, 0.5139], ["O", 0.4135, 0.7784, 0.8086], ["Hf", 0.3231, 0.0721, 0.2386], ["O", 0.8034, 0.7669, 0.383], ["O", 0.2605, 0.8501, 0.9437], ["Al", 0.1275, 0.5158, 0.7261], ["O", 0.6589, 0.0341, 0.1909], ["O", 0.5101, 0.0398, 0.757], ["O", 0.964, 0.9236, 0.5592], ["O", 0.6813, 0.805, 0.8166], ["O", 0.0912, 0.6742, 0.7942], ["O", 0.921, 0.1655, 0.6429], ["O", 0.7028, 0.179, 0.7616], ["O", 0.9085, 0.9318, 0.1927], ["O", 0.7357, 0.5483, 0.6146], ["O", 0.5602, 0.2006, 0.9393], ["Al", 0.174, 0.0978, 0.9528], ["Al", 0.8867, 0.2657, 0.1029], ["O", 0.0906, 0.3047, 0.5042], ["Al", 0.3977, 0.9433, 0.8426], ["Al", 0.3239, 0.5823, 0.5922], ["Al", 0.2942, 0.4525, 0.8995], ["Hf", 0.6746, 0.9881, 0.8149], ["Al", 0.2977, 0.8505, 0.0945], ["O", 0.3181, 0.0848, 0.887], ["O", 0.3024, 0.9469, 0.7043], ["O", 0.6624, 0.3916, 0.8409], ["Al", 0.4521, 0.0956, 0.5316], ["Al", 0.9475, 0.3091, 0.5782], ["O", 0.9787, 0.4969, 0.396], ["O", 0.5236, 0.659, 0.0098], ["O", 0.2639, 0.7213, 0.1772], ["Al", 0.5472, 0.5499, 0.1128], ["Al", 0.6362, 0.3171, 0.4755], ["O", 0.0501, 0.8392, 0.3495], ["Al", 0.018, 0.0487, 0.6802], ["O", 0.5763, 0.6153, 0.7583], ["O", 0.7877, 0.0262, 0.4165], ["O", 0.1613, 0.8163, 0.5815], ["Al", 0.4562, 0.297, 0.0244], ["O", 0.6791, 0.7887, 0.5728], ["Al", 0.5327, 0.7908, 0.5125], ["O", 0.9248, 0.7908, 0.9884], ["O", 0.4666, 0.9357, 0.5207], ["O", 0.9283, 0.6587, 0.2009], ["Al", 0.2764, 0.708, 0.859], ["Al", 0.0073, 0.385, 0.9278], ["Al", 0.9423, 0.9433, 0.9295], ["Al", 0.0459, 0.0297, 0.1868], ["Al", 0.8851, 0.5609, 0.6503], ["Al", 0.3143, 0.8647, 0.5655], ["O", 0.6965, 0.8038, 0.1581], ["O", 0.6044, 0.45, 0.3856], ["Al", 0.9577, 0.6656, 0.8968], ["Al", 0.4804, 0.5479, 0.3652], ["Al", 0.7211, 0.2614, 0.9117], ["O", 0.4094, 0.3504, 0.8676], ["O", 0.5391, 0.915, 0.9552], ["O", 0.3082, 0.3865, 0.0632], ["O", 0.9765, 0.4383, 0.6839], ["O", 0.7337, 0.2293, 0.0742], ["O", 0.1496, 0.0728, 0.5711], ["O", 0.999, 0.9131, 0.7804], ["O", 0.5538, 0.3705, 0.6217], ["O", 0.3449, 0.1337, 0.4116], ["O", 0.1415, 0.4916, 0.1948], ["O", 0.2112, 0.16, 0.1085], ["O", 0.9533, 0.6837, 0.5769], ["O", 0.8519, 0.4079, 0.1841], ["O", 0.5693, 0.392, 0.1083], ["Al", 0.7063, 0.6958, 0.7025], ["O", 0.4517, 0.1848, 0.1562], ["Hf", 0.9705, 0.6792, 0.3898], ["Al", 0.9749, 0.5094, 0.1528], ["Al", 0.5824, 0.917, 0.1096], ["O", 0.9245, 0.1483, 0.2057], ["O", 0.9736, 0.5348, 0.9862], ["Hf", 0.1569, 0.462, 0.4024], ["Al", 0.8616, 0.7931, 0.1376], ["O", 0.6744, 0.5738, 0.2092], ["O", 0.2692, 0.8959, 0.4057], ["O", 0.4254, 0.9266, 0.166], ["O", 0.1136, 0.0715, 0.3412], ["O", 0.7548, 0.9883, 0.6479], ["O", 0.8514, 0.649, 0.7815], ["O", 0.8041, 0.0142, 0.9348], ["O", 0.2965, 0.5632, 0.7567], ["O", 0.1941, 0.9377, 0.1808], ["Al", 0.1062, 0.943, 0.4623], ["Al", 0.2784, 0.5654, 0.1358], ["O", 0.1444, 0.4097, 0.8482], ["O", 0.5964, 0.1654, 0.5353], ["Al", 0.6944, 0.4113, 0.2419], ["O", 0.2718, 0.5947, 0.9764], ["Al", 0.0319, 0.7976, 0.6661], ["O", 0.4199, 0.5487, 0.2156], ["Al", 0.1868, 0.3198, 0.1524], ["Al", 0.758, 0.1462, 0.6037], ["Al", 0.2549, 0.0974, 0.7186], ["Al", 0.1984, 0.7893, 0.3078], ["O", 0.8832, 0.2914, 0.9273], ["O", 0.7904, 0.301, 0.5319], ["O", 0.3675, 0.1847, 0.645], ["O", 0.1718, 0.5307, 0.5775], ["O", 0.3599, 0.5037, 0.4572], ["Al", 0.809, 0.0437, 0.2621], ["Hf", 0.5161, 0.2348, 0.7579], ["O", 0.1597, 0.6468, 0.374], ["Al", 0.6149, 0.1877, 0.1738], ["Al", 0.5486, 0.7303, 0.8749], ["O", 0.2098, 0.3002, 0.3111]]}, "structure_after_r2scan": {"lattice_angstrom": [[11.004, -0.237, -0.053], [-0.237, 11.314, 0.203], [-0.053, 0.203, 10.783]], "sites_fractional": [["Al", 0.1821, 0.1846, 0.4439], ["O", 0.1139, 0.1295, 0.7982], ["Al", 0.6283, 0.4811, 0.7072], ["O", 0.6594, 0.2629, 0.3117], ["O", 0.3958, 0.7231, 0.5565], ["O", 0.0484, 0.0176, 0.0119], ["O", 0.0426, 0.3322, 0.0938], ["Al", 0.6746, 0.701, 0.2733], ["O", 0.5502, 0.6938, 0.3749], ["Al", 0.7984, 0.9231, 0.5278], ["O", 0.4055, 0.7851, 0.7937], ["Hf", 0.3206, 0.0613, 0.2571], ["O", 0.8175, 0.7344, 0.3309], ["O", 0.261, 0.8434, 0.9374], ["Al", 0.1256, 0.5193, 0.7297], ["O", 0.6569, 0.0331, 0.1837], ["O", 0.51, 0.0492, 0.7449], ["O", 0.9607, 0.9254, 0.5635], ["O", 0.6712, 0.8112, 0.8018], ["O", 0.0904, 0.6739, 0.7999], ["O", 0.92, 0.1693, 0.6463], ["O", 0.704, 0.1838, 0.7771], ["O", 0.9152, 0.9263, 0.1882], ["O", 0.7377, 0.5591, 0.6105], ["O", 0.5515, 0.2069, 0.9402], ["Al", 0.1723, 0.0992, 0.9538], ["Al", 0.8818, 0.2685, 0.1128], ["O", 0.0926, 0.3037, 0.5073], ["Al", 0.3948, 0.9445, 0.836], ["Al", 0.3234, 0.585, 0.5905], ["Al", 0.2959, 0.4506, 0.9033], ["Hf", 0.6699, 0.9916, 0.822], ["Al", 0.2947, 0.8603, 0.0909], ["O", 0.3124, 0.0725, 0.8865], ["O", 0.3194, 0.9693, 0.678], ["O", 0.6669, 0.3985, 0.8359], ["Al", 0.454, 0.079, 0.5677], ["Al", 0.9496, 0.3137, 0.5815], ["O", 0.9896, 0.4879, 0.3735], ["O", 0.5166, 0.6517, 0.9897], ["O", 0.2693, 0.7307, 0.1782], ["Al", 0.5418, 0.546, 0.0982], ["Al", 0.6336, 0.3177, 0.4734], ["O", 0.0521, 0.8322, 0.3607], ["Al", 0.0115, 0.0508, 0.6845], ["O", 0.5717, 0.6207, 0.7383], ["O", 0.7827, 0.008, 0.3985], ["O", 0.1643, 0.8267, 0.5904], ["Al", 0.4521, 0.2943, 0.0261], ["O", 0.6956, 0.794, 0.5565], ["Al", 0.5398, 0.7901, 0.5022], ["O", 0.9175, 0.7826, 0.9975], ["O", 0.4816, 0.9299, 0.5162], ["O", 0.9679, 0.6547, 0.1939], ["Al", 0.2725, 0.7045, 0.8597], ["Al", 0.0085, 0.3891, 0.9401], ["Al", 0.9367, 0.9315, 0.9388], ["Al", 0.0504, 0.0343, 0.1814], ["Al", 0.8838, 0.5639, 0.6607], ["Al", 0.3224, 0.8632, 0.5595], ["O", 0.6847, 0.8075, 0.1502], ["O", 0.6057, 0.4509, 0.3795], ["Al", 0.9563, 0.6633, 0.9101], ["Al", 0.4826, 0.5425, 0.3641], ["Al", 0.7174, 0.2715, 0.9177], ["O", 0.4124, 0.3612, 0.8584], ["O", 0.5312, 0.9221, 0.9488], ["O", 0.3077, 0.3654, 0.0544], ["O", 0.9728, 0.443, 0.6852], ["O", 0.7255, 0.235, 0.0826], ["O", 0.1418, 0.0747, 0.575], ["O", 0.9956, 0.911, 0.7853], ["O", 0.5556, 0.3774, 0.6153], ["O", 0.3457, 0.123, 0.4296], ["O", 0.1591, 0.4871, 0.2004], ["O", 0.1983, 0.1538, 0.1164], ["O", 0.9589, 0.6822, 0.5796], ["O", 0.8469, 0.4062, 0.1884], ["O", 0.5624, 0.3935, 0.1033], ["Al", 0.7119, 0.7023, 0.6957], ["O", 0.4476, 0.1793, 0.1652], ["Hf", 0.9802, 0.6663, 0.3898], ["Al", 0.9842, 0.5007, 0.1722], ["Al", 0.5771, 0.9176, 0.1077], ["O", 0.9231, 0.1404, 0.1985], ["O", 0.9766, 0.5308, 0.9931], ["Hf", 0.1676, 0.4567, 0.4029], ["Al", 0.8712, 0.7793, 0.1624], ["O", 0.673, 0.5714, 0.1899], ["O", 0.2735, 0.9005, 0.4007], ["O", 0.4234, 0.9305, 0.1664], ["O", 0.1189, 0.0688, 0.3422], ["O", 0.7506, 0.0046, 0.6519], ["O", 0.8488, 0.6537, 0.7878], ["O", 0.8022, 0.0029, 0.9413], ["O", 0.2946, 0.5698, 0.7581], ["O", 0.1904, 0.9337, 0.1812], ["Al", 0.1061, 0.9423, 0.4665], ["Al", 0.2783, 0.5832, 0.1434], ["O", 0.1423, 0.4111, 0.8525], ["O", 0.5941, 0.1722, 0.5506], ["Al", 0.6871, 0.4103, 0.2328], ["O", 0.2718, 0.5888, 0.9805], ["Al", 0.0312, 0.7991, 0.6721], ["O", 0.4206, 0.5489, 0.2107], ["Al", 0.1915, 0.3133, 0.1573], ["Al", 0.7538, 0.1631, 0.6212], ["Al", 0.2502, 0.1018, 0.7166], ["Al", 0.1972, 0.792, 0.3072], ["O", 0.8818, 0.2959, 0.9364], ["O", 0.79, 0.3079, 0.5373], ["O", 0.363, 0.1984, 0.6525], ["O", 0.1708, 0.5277, 0.5776], ["O", 0.3619, 0.5024, 0.4614], ["Al", 0.8106, 0.0269, 0.2445], ["Hf", 0.5138, 0.2468, 0.7555], ["O", 0.1684, 0.647, 0.3758], ["Al", 0.6099, 0.1799, 0.1851], ["Al", 0.5393, 0.7265, 0.8529], ["O", 0.2186, 0.2976, 0.3192]]}, "run_times": ["r²SCAN and HSE06 on the channel's crystal in our DFT code (8 atoms): 46 s on 16 vCPUs (Intel Xeon).", "melt and quench of the insulator on the channel with PET-MAD, 10 runs (253 atoms): 1,034 to 4,592 s each on 16 vCPUs (AMD EPYC).", "r²SCAN relaxation of the stack in our DFT code, 10 runs (253 atoms): 225 to 399 s each on 16 vCPUs (AMD EPYC, Intel Xeon).", "melt, quench and vibrations of the glass with PET-MAD, on its energy's gradient, 6 runs (120 atoms): 5,559 to 5,728 s each on 4 vCPUs (AMD EPYC).", "r²SCAN relaxation of the glass in our DFT code, 6 runs (120 atoms): 136 to 316 s each on 16 vCPUs (AMD EPYC, Intel Xeon).", "levels of the glass in our DFT code, once with HSE06 and twice with dielectric-dependent PBE0, 6 runs (120 atoms): 265 to 451 s each on 16 vCPUs (AMD EPYC, Intel Xeon)."]}